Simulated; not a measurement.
{"material": "amorphous Be₂Y₂O₅ on 4H-SiC", "family": "amorphous insulators on GaN and silicon carbide", "design": {"channel": "4H-SiC", "host": "Y", "guest": "Be", "share": 0.5, "nitrogen": 0}, "what": "one cell of amorphous Be₂Y₂O₅", "formula": "Be26Y26O65", "method": "Quenched from the melt with the learned potential PET-MAD, which also gave the vibrations, and relaxed with its cell in r²SCAN (our DFT code). The gap with vibrations is from one snapshot, so its difference from the gap at rest is noisy. A gap is at Γ. It passes over one filled level for every 20 anions, and up to as many empty ones that are spread over fewer than ten atoms. The optical permittivity is from r²SCAN in VASP.", "check_against_measurements": {"summary": "Barriers for holes were compared with 18 photoemission values from three groups, mostly of simple oxides on GaN. A change of insulator within one group's values was 0.63 eV off, against 1.03 eV for predicting no change, but among the metal oxides alone it was hardly better than predicting no change. Barriers for electrons failed the same check (1.6 eV off, no better than no change), and oxynitrides, the interface's own dipole and the other properties are unchecked.", "properties": {"barrier for holes": {"bar": "missed, with an error in a change of 0.63 eV, where 0.5 was allowed and predicting no change gives 1.03", "least_change_taken_as_resolved": "0.65 eV"}}, "failed": {"barrier for electrons": "an error in a change of 1.63 eV, against a bar of 0.50 and 1.60 for predicting no change"}}, "known_limit": "Against 12 measured cases on GaN and SiC, ten of this method's conduction edges were within about 0.8 eV, as often high as low. MgO's was about 3 eV too low, and that of an oxide of Al and Ti 1.5 eV too high. So a change in the barrier for electrons between insulators was no better than predicting none.", "caveats": ["By our own rule, a cell is partly crystallised if its cations' strongest Bragg peak is over half a perfect crystal's. Glassy ones have 0.15 to 0.4 of it, and some lie between.", "The hybrid's gaps of these glasses can miss those of real films by about 2 eV either way. Silica's is 9.9 eV against a measured 8.9 (Afanas'ev and Stesmans, 2000), and MgO's barriers on GaN are 2.3 eV for holes and 0.1 for electrons, against a measured 1.2 and 2.8 (Supardan and colleagues, 2019)."], "quench_ps": 14.4, "partly_crystallised": false, "density_g_cm3": 4.367, "optical_permittivity_zz": 3.501, "gap_ev": {"r2scan": 4.794, "hse06": 5.845, "dielectric_dependent_pbe0": 6.916, "dielectric_dependent_pbe0_with_vibrations": 6.698}, "cations": {"Be": {"anions_around": 3.538, "median_bond_angstrom": 1.593}, "Y": {"anions_around": 7.0, "median_bond_angstrom": 2.316}}, "largest_force_left_ev_angstrom": 0.024, "structure_from_learned_potential": {"lattice_angstrom": [[11.087, 0.0, 0.0], [0.0, 11.087, 0.0], [0.0, 0.0, 11.087]], "sites_fractional": [["O", 0.4895, 0.2757, 0.5879], ["Be", 0.4868, 0.7674, 0.8547], ["Y", 0.6221, 0.7162, 0.3891], ["O", 0.8597, 0.9416, 0.9317], ["Be", 0.0145, 0.0109, 0.6975], ["O", 0.6939, 0.0476, 0.3022], ["Y", 0.8306, 0.1245, 0.1721], ["Y", 0.9505, 0.2581, 0.7294], ["Y", 0.6599, 0.0044, 0.9222], ["Y", 0.4163, 0.5243, 0.8982], ["O", 0.2775, 0.3612, 0.9328], ["Be", 0.6321, 0.4288, 0.2855], ["O", 0.9988, 0.8764, 0.7475], ["Y", 0.5046, 0.9239, 0.6327], ["O", 0.1214, 0.368, 0.7536], ["O", 0.9926, 0.3913, 0.3733], ["Be", 0.4447, 0.4045, 0.6202], ["Be", 0.5722, 0.6315, 0.6421], ["O", 0.0923, 0.7984, 0.0052], ["Y", 0.1731, 0.4528, 0.583], ["O", 0.3141, 0.3027, 0.1734], ["O", 0.6847, 0.8918, 0.542], ["O", 0.4741, 0.0865, 0.2325], ["O", 0.7777, 0.7564, 0.2697], ["O", 0.9087, 0.1908, 0.3546], ["Y", 0.2515, 0.6831, 0.0886], ["O", 0.3418, 0.4175, 0.7142], ["O", 0.7635, 0.4112, 0.3723], ["Y", 0.0019, 0.5125, 0.2123], ["O", 0.0075, 0.1675, 0.0777], ["O", 0.9903, 0.6249, 0.8314], ["Y", 0.2565, 0.1754, 0.5478], ["O", 0.7006, 0.1816, 0.0365], ["O", 0.2934, 0.8017, 0.6499], ["O", 0.4046, 0.0401, 0.5012], ["O", 0.7094, 0.7521, 0.9754], ["Y", 0.0628, 0.9987, 0.9851], ["Be", 0.8755, 0.8747, 0.8082], ["Y", 0.0887, 0.4682, 0.912], ["O", 0.4935, 0.7305, 0.5638], ["Y", 0.6912, 0.3758, 0.573], ["Y", 0.3595, 0.4622, 0.317], ["Be", 0.5809, 0.9827, 0.2353], ["Be", 0.8843, 0.5917, 0.9131], ["O", 0.584, 0.9159, 0.0982], ["Be", 0.2523, 0.3651, 0.0676], ["Be", 0.2559, 0.3247, 0.7939], ["Y", 0.8187, 0.0261, 0.4664], ["O", 0.1079, 0.3833, 0.0971], ["O", 0.8829, 0.439, 0.5862], ["O", 0.1866, 0.5759, 0.2566], ["O", 0.769, 0.5565, 0.848], ["Be", 0.1096, 0.9828, 0.4495], ["O", 0.0848, 0.6323, 0.6025], ["O", 0.0662, 0.2557, 0.555], ["Be", 0.697, 0.684, 0.8486], ["Be", 0.8657, 0.3279, 0.3076], ["O", 0.9411, 0.9564, 0.1674], ["O", 0.3973, 0.5283, 0.1079], ["O", 0.7433, 0.2755, 0.7418], ["O", 0.5569, 0.6977, 0.1589], ["Be", 0.5363, 0.5569, 0.1636], ["Be", 0.3579, 0.701, 0.5647], ["O", 0.2909, 0.1839, 0.7531], ["Be", 0.7321, 0.1453, 0.6726], ["Be", 0.9846, 0.8891, 0.2774], ["O", 0.517, 0.8708, 0.3192], ["O", 0.7079, 0.1779, 0.5291], ["O", 0.7115, 0.6595, 0.5767], ["O", 0.5438, 0.5449, 0.3219], ["Y", 0.153, 0.763, 0.8073], ["O", 0.4772, 0.1162, 0.957], ["Y", 0.7353, 0.3845, 0.972], ["O", 0.2254, 0.0392, 0.1214], ["Be", 0.2225, 0.8914, 0.5745], ["Be", 0.4792, 0.8043, 0.2007], ["O", 0.5593, 0.6634, 0.7925], ["Y", 0.3755, 0.9529, 0.9982], ["Y", 0.1294, 0.6905, 0.4171], ["O", 0.064, 0.1062, 0.8027], ["O", 0.5085, 0.8994, 0.8304], ["Be", 0.6217, 0.7807, 0.0735], ["O", 0.2984, 0.6011, 0.4863], ["Be", 0.9725, 0.3012, 0.0561], ["Be", 0.888, 0.4718, 0.4439], ["O", 0.9849, 0.9294, 0.4092], ["Be", 0.7243, 0.7905, 0.6247], ["O", 0.9239, 0.6072, 0.4092], ["Be", 0.2027, 0.0826, 0.797], ["O", 0.539, 0.3189, 0.3059], ["O", 0.346, 0.8299, 0.1711], ["O", 0.8794, 0.0762, 0.6571], ["O", 0.2309, 0.9633, 0.8637], ["Y", 0.8865, 0.7847, 0.0782], ["O", 0.5413, 0.3664, 0.9159], ["O", 0.2784, 0.3463, 0.4519], ["Y", 0.4966, 0.2223, 0.7904], ["O", 0.0072, 0.7493, 0.2549], ["O", 0.9204, 0.5817, 0.0469], ["O", 0.9297, 0.341, 0.9247], ["O", 0.2115, 0.8657, 0.4363], ["Y", 0.5472, 0.1627, 0.4142], ["O", 0.8771, 0.3393, 0.1637], ["O", 0.3946, 0.7435, 0.9506], ["Be", 0.9973, 0.2652, 0.4392], ["O", 0.5433, 0.4977, 0.6148], ["O", 0.1765, 0.0911, 0.3774], ["Be", 0.8887, 0.7095, 0.3254], ["O", 0.6327, 0.4472, 0.1364], ["Y", 0.8961, 0.6205, 0.66], ["O", 0.1366, 0.0011, 0.5974], ["Y", 0.3299, 0.9709, 0.3082], ["O", 0.6234, 0.0737, 0.7334], ["Y", 0.5066, 0.2527, 0.1094], ["Y", 0.1524, 0.192, 0.2113], ["O", 0.2274, 0.6011, 0.9042], ["O", 0.7778, 0.7877, 0.753]]}, "structure_after_r2scan": {"lattice_angstrom": [[11.185, 0.192, -0.063], [0.192, 11.404, -0.228], [-0.063, -0.228, 10.697]], "sites_fractional": [["O", 0.4765, 0.2794, 0.5803], ["Be", 0.4794, 0.7631, 0.8438], ["Y", 0.6219, 0.7116, 0.3811], ["O", 0.86, 0.938, 0.9422], ["Be", 0.9804, 0.0198, 0.728], ["O", 0.7034, 0.0468, 0.3], ["Y", 0.8415, 0.1214, 0.1695], ["Y", 0.9489, 0.2635, 0.7305], ["Y", 0.6601, 0.9994, 0.923], ["Y", 0.4006, 0.5153, 0.8905], ["O", 0.2672, 0.3693, 0.9229], ["Be", 0.6259, 0.4265, 0.2859], ["O", 0.0051, 0.8899, 0.7579], ["Y", 0.5237, 0.9269, 0.6198], ["O", 0.1022, 0.3853, 0.7497], ["O", 0.9827, 0.392, 0.3852], ["Be", 0.4339, 0.4067, 0.6193], ["Be", 0.5698, 0.6282, 0.645], ["O", 0.1143, 0.8149, 0.0159], ["Y", 0.1495, 0.4459, 0.5665], ["O", 0.3214, 0.3087, 0.1582], ["O", 0.6944, 0.8779, 0.5251], ["O", 0.4851, 0.0828, 0.2269], ["O", 0.775, 0.7594, 0.239], ["O", 0.8985, 0.1964, 0.3598], ["Y", 0.2599, 0.6904, 0.0931], ["O", 0.3194, 0.415, 0.6974], ["O", 0.7516, 0.4077, 0.3759], ["Y", 0.0064, 0.5078, 0.228], ["O", 0.0181, 0.1705, 0.0881], ["O", 0.9669, 0.6594, 0.862], ["Y", 0.2706, 0.1861, 0.5389], ["O", 0.7024, 0.1744, 0.0331], ["O", 0.2695, 0.78, 0.6337], ["O", 0.4212, 0.0459, 0.4978], ["O", 0.7484, 0.7159, 0.9875], ["Y", 0.0784, 0.0098, 0.9854], ["Be", 0.8822, 0.8678, 0.8135], ["Y", 0.0663, 0.4841, 0.9211], ["O", 0.4889, 0.7277, 0.5685], ["Y", 0.6846, 0.3764, 0.5829], ["Y", 0.357, 0.4649, 0.3109], ["Be", 0.5946, 0.9784, 0.2333], ["Be", 0.8544, 0.6137, 0.9456], ["O", 0.6069, 0.8986, 0.0991], ["Be", 0.2421, 0.3594, 0.0573], ["Be", 0.2367, 0.3301, 0.7847], ["Y", 0.8198, 0.0289, 0.4699], ["O", 0.1058, 0.3792, 0.1002], ["O", 0.8699, 0.4405, 0.5919], ["O", 0.1834, 0.5874, 0.2595], ["O", 0.7704, 0.5381, 0.8534], ["Be", 0.1285, 0.9964, 0.4567], ["O", 0.0671, 0.6241, 0.6041], ["O", 0.0668, 0.2492, 0.5542], ["Be", 0.6817, 0.6466, 0.8769], ["Be", 0.8567, 0.3282, 0.3081], ["O", 0.9596, 0.9611, 0.1784], ["O", 0.4005, 0.5412, 0.1036], ["O", 0.7399, 0.278, 0.7536], ["O", 0.5714, 0.6904, 0.1544], ["Be", 0.5376, 0.5565, 0.1612], ["Be", 0.3578, 0.6884, 0.5636], ["O", 0.2762, 0.1898, 0.7476], ["Be", 0.7283, 0.1501, 0.6819], ["Be", 0.996, 0.9002, 0.2962], ["O", 0.5293, 0.8714, 0.3155], ["O", 0.7065, 0.1819, 0.5346], ["O", 0.7023, 0.6521, 0.5815], ["O", 0.5395, 0.5449, 0.3224], ["Y", 0.1596, 0.7642, 0.8113], ["O", 0.479, 0.1074, 0.9519], ["Y", 0.7344, 0.3657, 0.9653], ["O", 0.2395, 0.0476, 0.1168], ["Be", 0.2385, 0.893, 0.571], ["Be", 0.5067, 0.8135, 0.1747], ["O", 0.5597, 0.6532, 0.8085], ["Y", 0.3735, 0.9523, 0.9813], ["Y", 0.1359, 0.7029, 0.436], ["O", 0.0567, 0.1115, 0.8016], ["O", 0.5162, 0.8883, 0.8214], ["Be", 0.6834, 0.7577, 0.1155], ["O", 0.2973, 0.588, 0.486], ["Be", 0.9772, 0.2999, 0.0616], ["Be", 0.8675, 0.4755, 0.445], ["O", 0.9986, 0.9528, 0.43], ["Be", 0.7297, 0.7834, 0.6163], ["O", 0.8933, 0.6038, 0.3938], ["Be", 0.1911, 0.0709, 0.7561], ["O", 0.5348, 0.3211, 0.3062], ["O", 0.369, 0.8353, 0.1503], ["O", 0.8643, 0.0785, 0.6722], ["O", 0.2304, 0.9674, 0.8482], ["Y", 0.9267, 0.7913, 0.0735], ["O", 0.5275, 0.3564, 0.9111], ["O", 0.2523, 0.3395, 0.4148], ["Y", 0.4779, 0.2135, 0.787], ["O", 0.003, 0.7621, 0.28], ["O", 0.9307, 0.5806, 0.0666], ["O", 0.9319, 0.3358, 0.9272], ["O", 0.2214, 0.872, 0.4258], ["Y", 0.5527, 0.1659, 0.4085], ["O", 0.8732, 0.3363, 0.1634], ["O", 0.3636, 0.7488, 0.9115], ["Be", 0.9891, 0.2661, 0.4418], ["O", 0.531, 0.4966, 0.6271], ["O", 0.1897, 0.0909, 0.3749], ["Be", 0.8798, 0.7113, 0.3139], ["O", 0.6281, 0.4405, 0.1327], ["Y", 0.8847, 0.6169, 0.6802], ["O", 0.1819, 0.0137, 0.6057], ["Y", 0.3433, 0.9699, 0.3], ["O", 0.6201, 0.0747, 0.7303], ["Y", 0.5098, 0.2486, 0.1048], ["Y", 0.1709, 0.2036, 0.2195], ["O", 0.2124, 0.5977, 0.9145], ["O", 0.7907, 0.7973, 0.7395]]}, "run_times": ["r²SCAN and HSE06 on the channel's crystal in our DFT code (8 atoms): 8 s on 16 vCPUs (Intel Xeon).", "melt, quench and vibrations of the glass with PET-MAD, 6 runs (117 atoms): 1,626 to 2,444 s each on 4 vCPUs (AMD EPYC).", "r²SCAN relaxation of the glass in our DFT code, 6 runs (117 atoms): 111 to 686 s each on 16 vCPUs (AMD EPYC, Intel Xeon).", "levels of the glass in our DFT code, once with HSE06 and twice with dielectric-dependent PBE0, 6 runs (117 atoms): 167 to 436 s each on 16 vCPUs (AMD EPYC, Intel Xeon).", "melt and quench of the insulator on the channel with PET-MAD, 10 runs (288 atoms): 815 to 1,579 s each on 16 vCPUs (AMD EPYC, Intel Xeon).", "r²SCAN relaxation of the stack in our DFT code, 10 runs (384 atoms): 154 to 683 s each on 16 vCPUs (AMD EPYC, Intel Xeon)."]}